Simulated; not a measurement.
{"formula": "SiB3", "space_group": "Imma", "property": "point defect", "of": {"defect": "Si vacancy", "site": ["Si", "8h", 0, 0.1545, 0.0025]}, "method": {"name": "HSE06 supercell at one k-point, with the atoms held where r²SCAN left them after a search in PBEsol, and corrected for its size", "program": "VASP 6.6.1, with our DFT code for the band gap and the permittivities, our DFT code for the step to the valence-band top, and pydefect 0.10.1 for the correction", "known_error": "This sort of defect wasn't checked systematically, but donors' levels deeper than 0.1 eV were 0.3 eV from measured ones on average, and anion vacancies' 0.5 eV. Any check of this hybrid's levels against measurement, here or in the notes, used r²SCAN's step from the supercell's highest filled level to the valence-band top. None was repeated with the hybrid's own step, which is used here. That step is calculated in our DFT code, and is taken to be the same in VASP."}, "notes": ["The remaining notes are on the crystal's structure and ground state.", "The gap in r²SCAN is typically 20 to 30% too narrow, by our tests."], "caution": "Some of these results are doubtful; see the notes after them.", "values": {"host_band_gap_eV": 2.18, "stable_charges": [0, -1], "further_charges_may_be_stable": true, "transition_levels": [{"charges": "0/-1", "above_valence_band_eV": 1.53, "below_conduction_band_eV": 0.65}]}, "structure": {"cell": {"a": 8.363, "b": 12.555, "c": 6.205}, "sites": [["Si", "8h", 0, 0.1545, 0.0025], ["Si", "8i", 0.2315, 0.25, 0.5637], ["B", "8h", 0, 0.0691, 0.7286], ["B", "8h", 0, 0.0744, 0.2764], ["B", "16j", 0.1107, 0.1126, 0.5027], ["B", "16j", 0.1749, 0.0016, 0.3447]], "relaxed_in": "r²SCAN", "starting_structure": "a calculated one from the Materials Project"}, "ground_state": {"method": "r²SCAN", "program": "our DFT code", "energy_above_hull_meV_per_atom": 0, "magnetic_order": "none"}, "notes_on_the_results": {"notes": ["Charges from +4 to −2 were calculated, in a supercell of 128 atoms whose images lie 10.4 Å apart. There, at one mean-value k-point, away from Γ, VASP relaxed 22 defect structures with PBEsol, and then, with r²SCAN, the best at each charge that the defect held. A relaxation stops, often at its first step in the second functional, once it is predicted to gain under 4 meV more in the first or 8 meV in the second, and that gain is counted. One that runs out of steps may have up to 50 meV left. The size correction (after Kumagai and Oba) uses a static permittivity of 8.9 to 15.3 by axis. Of two sites it is on the one that is lowest at a charge of 0, by 0.91 eV in PBEsol. Its other charges were started only there, and on another site its levels may differ.", "VASP then ran HSE06 on five of the defect's structures and on the perfect cell, with the atoms held. Those are the states that were stable in r²SCAN or might become so, and the hybrid hasn't tested any other charge. The valence-band top is the perfect cell's highest level, moved by HSE06's own step from its k-point to the true top, and the gap of 2.2 eV is HSE06's by our DFT code. The step from the perfect cell's highest filled level to the valence-band top is 0.17 eV, by two HSE06 runs in our DFT code on r²SCAN's structures: the perfect supercell at its one k-point, and the crystal's own cell on a k-mesh. Having only one k-point shifts that level, usually downwards through the exact exchange, and counting the step from it cancels that error.", "A carrier is widely spread in the hybrid. In so small a cell its exchange with itself and the size correction then make its level too deep, so that isn't settled.", "A charge of +1 isn't counted, since its last carriers are probably the band's own, which only so small a cell holds near the defect.", "As the Fermi level rises through the gap, the defect's charge seems to go from +1 to 0, then −1. (+1/0) isn't settled, and came out 0.28 eV above the valence-band top and 1.90 eV below the conduction-band bottom. (0/−1) lies 1.53 eV above the valence-band top and 0.65 eV below the conduction-band bottom.", "Counting from the valence-band top, the study from r²SCAN's energies, in the same gap, has (0/−1) at 1.52 eV.", "At a charge of 0, its 2 nearest B (at first 1.98 to 2.01 Å away) move about 0.25 Å outwards, and its nearest Si (at first 2.40 Å away) moves about 0.2 Å inwards. At a charge of −1, with one unpaired electron and 65% of the atoms' spin on two B, its 2 nearest B (at first 1.98 to 2.01 Å away) move about 0.1 Å outwards, and its nearest Si (at first 2.40 Å away) moves about 0.2 Å inwards. At a charge of +1, with one unpaired electron and 42% of the atoms' spin on two B and one Si, its 2 nearest B (at first 1.98 to 2.01 Å away) move about 0.25 Å outwards, and its nearest Si (at first 2.40 Å away) moves about 0.25 Å inwards.", "At a charge of +1 a carrier has a wide orbital, which in so small a cell gains up to 0.10 eV too much by exchange with itself, so it may be bound that much less.", "The study in r²SCAN has these doubts, which the hybrid hasn't tested. A separate search, for the crystal's doping limits, found this defect lower, with a formation energy at the valence-band top of 2.08 eV at a charge of +2, though perhaps on another site. So a stable charge or a level may be missing or wrong here."]}, "run_times": {"this_property": ["Our DFT code, r²SCAN single point (32 atoms, 32 k-points): 9 s on 4 vCPUs (AMD EPYC).", "Our DFT code, HSE06 single point with band energies (32 atoms, 36 k-points, bands at 2 k-points): 71 s on 16 vCPUs (AMD EPYC).", "Our DFT code, r²SCAN single point with band energies (32 atoms, 75 k-points, bands at 4 k-points): 5 s on 16 vCPUs (AMD EPYC).", "Our DFT code, r²SCAN DFPT Γ-point phonons, permittivity and Born charges with their ground state (32 atoms, 72 k-points, further k-points of its own for the field's response): 85 s on 16 vCPUs (AMD EPYC).", "pydefect, finite-size charge corrections, 27 runs: 2 to 4 s each on 4 vCPUs, summing to 71 s.", "Our DFT code, HSE06 single point of the perfect supercell for the step to the valence-band top (128 atoms, 1 k-point): 11 s on 16 vCPUs (Intel Xeon).", "Our DFT code, HSE06 single point with band edges for the step to the valence-band top (32 atoms, 80 k-points): 15 s on 16 vCPUs (Intel Xeon).", "Its runs, timed or not, include those on the perfect crystal, and the semilocal search for the defect's structures."]}}